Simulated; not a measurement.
{"formula": "PbPtPuO6", "space_group": "P-31c", "property": "refractive index and optical absorption", "method": {"name": "r²SCAN with spin–orbit coupling, by independent particles, with the shift that would give HSE06's gap without the coupling, and without excitons, local fields or phonons", "program": "dft", "known_error": "In our tests it missed 15 measured gaps of compounds of Tl, Pb or Bi by 0.4 eV on average, mostly too low, and eight refractive indices were 4% too high."}, "notes": ["Each transition is smeared by 0.1 eV, which limits how well an onset is placed.", "If this gap lies between the filled and the empty d levels of Pt, excitations within that shell can absorb light far below it.", "The remaining notes are on the crystal's structure and ground state.", "Where empty 5f levels set the gap, that in r²SCAN can be far narrower than a hybrid functional's, and we haven't tested it against measurement."], "caution": "Some of these results are doubtful; see the notes after them.", "values": {"refractive_index_at_long_wavelengths": 2.4, "electronic_permittivity": 5.76, "refractive_index_at_589_nm": 2.53, "refractive_index_at_589_nm_by_polarisation": {"across c": 2.59, "along c": 2.43}, "birefringence_at_long_wavelengths": 0.138, "birefringence_at_589_nm": 0.157, "abbe_number": 12, "onset_of_direct_absorption_at_1_per_μm_eV": 2.83, "onset_above_band_gap_eV": 0.04, "onset_of_direct_absorption_at_10_per_μm_eV": 3.52, "direct_absorption_at_589_nm_per_μm": 0, "efficiency_of_an_ideal_solar_cell_0.5_μm_thick_by_direct_absorption_percent": 5.6}, "structure": {"cell": {"a": 5.29, "c": 11.11}, "sites": [["Pb", "2b", 0, 0, 0], ["Pt", "2c", "1/3", "2/3", 0.25], ["Pu", "2d", "2/3", "1/3", 0.25], ["O", "12i", 0.0067, 0.362, 0.1482]], "relaxed_in": "r²SCAN", "starting_structure": "a calculated one from the Alexandria database"}, "ground_state": {"method": "r²SCAN", "program": "dft", "energy_above_hull_meV_per_atom": 182, "magnetic_order": "none"}, "notes_on_the_results": {"notes": ["Every transition is moved up by 1.82 eV, which without the coupling would make the least direct gap 2.92 eV, as in HSE06. The coupling narrows r²SCAN's least direct gap by 0.09 eV, to 1.01 eV, which the shift makes 2.83 eV. It narrows r²SCAN's band gap by 0.09 eV, and the same change turns the 2.87 eV in HSE06 into 2.79 eV.", "Up to 10 eV, the mean ε₂, smoothed by 0.1 eV, has peaks of 0.45 at 3.0 eV, 4.5 at 3.9 eV, 6.3 at 5.1 eV and 7.6 at 7.0 eV.", "Sunlight (AM1.5G) offers 3.2 mA/cm² above the band gap of 2.79 eV, of which a film 500 nm thick on a mirror, with no reflection at its front, absorbs 2.5. With only the radiative loss of a perfect absorber with that gap, a film's efficiency would be 5.6%. That is as uncertain as the absorption near the edge.", "Without the coupling, by the same functional and shift, absorption would reach 1 per μm at 2.95 eV, which is 0.08 eV above its band gap of 2.87 eV; the index at 589 nm would be 2.50; the Abbe number would be 14.8; a film's efficiency would be 3.0%.", "The shift exceeds the unshifted direct gap with the coupling, so the strength of the absorption near the edge is uncertain. r²SCAN misplaces the f levels of Pu, so the transitions from or to them are unreliable.", "HSE06's own gap with the coupling is 2.52 eV, where this spectrum takes 2.79."]}, "run_times": {"this_property": ["r²SCAN single point (18 atoms, 48 k-points): 24 s on 4 vCPUs (Intel Xeon).", "HSE06 single point with band energies (18 atoms, 75 k-points, bands at 4 k-points): 73 s on 16 vCPUs (AMD EPYC).", "r²SCAN+SOC single point with band energies (18 atoms, 48 k-points, with a search for the band edges over many further k-points): 2.4 min on 16 vCPUs (AMD EPYC).", "r²SCAN+SOC single point with independent-particle optics (18 atoms, 75 k-points, 4,800-point k-mesh for the optics, 182 empty bands): 80 min on 32 vCPUs (Intel Xeon).", "r²SCAN single point with independent-particle optics (18 atoms, 75 k-points, 4,800-point k-mesh for the optics, 91 empty bands): 6.6 min on 16 vCPUs (Intel Xeon).", "r²SCAN single point with independent-particle optics (18 atoms, 75 k-points, 91 empty bands, k·p interpolation between the k-points): 11 min on 4 vCPUs (Intel Xeon).", "Together these used 46 vCPU-hours."]}}